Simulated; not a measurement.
{"formula": "C21H18Si", "space_group": "P-1", "property": "Bader charges", "method": {"name": "r²SCAN+rVV10, with Bader's analysis of an all-electron density by linearised augmented plane waves (LAPW), on the structure that was relaxed by PAW", "program": "dft", "known_error": "We give no figure for the error by LAPW, which is used since the crystal has a C–C bond under 1.3 Å. How the electrons of a short C–C bond, triple or double, are divided between its two carbons is sensitive to the method and the basis, so those carbons' own charges are less sure than an element's mean."}, "notes": ["Sites are numbered by element in the order of the structure's list, and are given only where an element's atoms differ by 0.05 e or more.", "A Bader charge is not an oxidation state: in a salt it's usually smaller, and in an alloy it also counts how the atoms share the space.", "Our own script averages the atoms' charges, and gives any maximum of the density on a bond between two like atoms of a non-metal or metalloid to those atoms.", "The remaining notes are on the crystal's structure and ground state.", "In a crystal of molecules, the gap in r²SCAN+rVV10 was typically 35 to 45% narrower than by G₀W₀ in our tests."], "values": {"mean_charges_e": {"Si": 2.92, "C": -0.17, "H": 0.04}, "charges_of_unlike_sites_e": {"C1": -0.73, "C2": -0.03, "C3": -0.03, "C4": -0.04, "C5": -0.03, "C6": -0.04, "C7": 0.08, "C8": -0.73, "C9": -0.73, "C10": -0.03, "C11": -0.49, "C12": -0.58, "C13": -0.03, "C14": -0.03, "C15": -0.02, "C16": -0.03, "C17": -0.03, "C18": -0.03, "C19": -0.04, "C20": -0.03, "C21": -0.02, "H1": 0.03, "H2": 0.04, "H3": 0.04, "H4": 0.03, "H5": 0.03, "H6": 0.16, "H7": 0.04, "H8": 0.06, "H9": 0.02, "H10": 0.02, "H11": 0.03, "H12": 0.04, "H13": 0.03, "H14": 0.05, "H15": 0.03, "H16": 0.03, "H17": 0.03, "H18": 0.04}, "mean_basin_volumes_Å3": {"Si": 4.6, "C": 12.2, "H": 6.6}}, "structure": {"cell": {"a": 9.548, "b": 9.475, "c": 10.069, "alpha": 77.94, "beta": 64.23, "gamma": 72.66}, "sites": [["Si", "2i", 0.1331, 0.2088, 0.086], ["C", "2i", 0.0881, 0.7198, 0.8182], ["C", "2i", 0.0713, 0.2215, 0.8284], ["C", "2i", 0.1142, 0.2088, 0.6798], ["C", "2i", 0.1566, 0.5827, 0.7579], ["C", "2i", 0.1729, 0.0228, 0.3332], ["C", "2i", 0.1915, 0.8033, 0.81], ["C", "2i", 0.1753, 0.4258, 0.345], ["C", "2i", 0.1865, 0.1846, 0.8886], ["C", "2i", 0.2014, 0.028, 0.1836], ["C", "2i", 0.2143, 0.8899, 0.4123], ["C", "2i", 0.2082, 0.3909, 0.2245], ["C", "2i", 0.2403, 0.3514, 0.0815], ["C", "2i", 0.2725, 0.8947, 0.1161], ["C", "2i", 0.2743, 0.1608, 0.5878], ["C", "2i", 0.2837, 0.7588, 0.3432], ["C", "2i", 0.322, 0.5304, 0.6919], ["C", "2i", 0.3124, 0.7611, 0.1951], ["C", "2i", 0.3565, 0.7504, 0.7462], ["C", "2i", 0.3473, 0.1347, 0.7941], ["C", "2i", 0.3908, 0.1239, 0.6451], ["C", "2i", 0.4219, 0.614, 0.6867], ["H", "2i", 0.0541, 0.7385, 0.1023], ["H", "2i", 0.0222, 0.2372, 0.6365], ["H", "2i", 0.0808, 0.5151, 0.762], ["H", "2i", 0.1157, 0.1237, 0.3893], ["H", "2i", 0.1426, 0.9112, 0.8537], ["H", "2i", 0.147, 0.4561, 0.4514], ["H", "2i", 0.1912, 0.8881, 0.528], ["H", "2i", 0.2071, 0.4504, 0.0126], ["H", "2i", 0.2949, 0.8946, 0.0008], ["H", "2i", 0.3144, 0.6556, 0.406], ["H", "2i", 0.3082, 0.1535, 0.4714], ["H", "2i", 0.3722, 0.4234, 0.6467], ["H", "2i", 0.3636, 0.6582, 0.1424], ["H", "2i", 0.3686, 0.3056, 0.0217], ["H", "2i", 0.4346, 0.8156, 0.7421], ["H", "2i", 0.4407, 0.1057, 0.8361], ["H", "2i", 0.4492, 0.4259, 0.3628], ["H", "2i", 0.5159, 0.0884, 0.5732]], "relaxed_in": "r²SCAN+rVV10", "starting_structure": "a measured one from the Crystallography Open Database"}, "ground_state": {"method": "r²SCAN+rVV10", "program": "dft", "energy_above_hull_meV_per_atom": 211, "magnetic_order": "none"}, "notes_on_the_results": {"notes": ["The basins leave out 2% of the cell, where the density is under 0.001 electrons per bohr³.", "The remaining notes are on the crystal's structure and ground state.", "Its volume ends 5% smaller than in the measured structure from which it began. The calculation leaves out thermal and zero-point expansion."]}, "run_times": {"this_property": ["r²SCAN+rVV10 all-electron LAPW single point with Bader charges (80 atoms, 60 k-points): 10 min on 16 vCPUs (Intel Xeon)."]}}